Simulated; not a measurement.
{"formula": "AgSc5S8", "space_group": "F-43m", "property": "effective masses", "method": {"name": "r²SCAN without spin–orbit coupling or phonons, as the bare bands' conductivity masses, averaged over each edge's carriers at 300 K", "program": "The DFT code and BoltzTraP2 26.3.1", "known_error": "In our tests against HSE06 with spin–orbit coupling, r²SCAN's mean masses were 8% off for the electrons of 12 semiconductors and 13% off for the holes of nine, which were mostly too light."}, "notes": ["The distance to the next band is the least at one k-point, among the states within 0.1 eV of the edge.", "The remaining notes are on the crystal's structure and ground state.", "r²SCAN puts Cu's and Ag's filled d levels too high, so such a compound's gap is typically 0.6 to 1.1 eV too narrow, and can close."], "values": {"electron_mass_mₑ": 0.78, "electron_density_of_states_mass_mₑ": 1.3, "effective_density_of_conduction_states_at_300_K_per_cm3": 3.6e+19, "conduction_bottom_at": "Γ", "distance_to_the_next_conduction_band_eV": 0.0, "hole_mass_mₑ": 1.6, "hole_density_of_states_mass_mₑ": 5.1, "effective_density_of_valence_states_at_300_K_per_cm3": 2.9e+20, "valence_top_at": "Γ", "distance_to_the_next_valence_band_eV": 0.0}, "structure": {"cell": {"a": 10.731}, "sites": [["Ag", "4a", 0, 0, 0], ["Sc", "4c", 0.25, 0.25, 0.25], ["Sc", "16e", 0.6299, 0.6299, 0.6299], ["S", "16e", 0.3828, 0.3828, 0.3828], ["S", "16e", 0.8654, 0.8654, 0.8654]], "relaxed_in": "r²SCAN", "starting_structure": "a calculated one from the Alexandria database"}, "ground_state": {"method": "r²SCAN", "program": "dft", "energy_above_hull_meV_per_atom": 31, "magnetic_order": "none"}, "notes_on_the_results": {"notes": ["Two bands meet at the conduction bottom.", "Three bands meet at the valence top."]}, "run_times": {"this_property": ["r²SCAN single point with band energies, 3 runs (14 atoms, 3×3×3 k-mesh): from 10 s (bands at 1 k-point) to 21 s (bands at 33 k-points) on 4 vCPUs (AMD EPYC), summing to 46 s.", "r²SCAN single point with band energies, 4 runs (14 atoms, 3×3×3 k-mesh): from 12 s (bands at 81 k-points) to 28 s (bands at 320 k-points) on 16 vCPUs (AMD EPYC), summing to 82 s.", "BoltzTraP2, band interpolation and Boltzmann transport (14 atoms, 6 bands, 230 irreducible k-points): 7 s on 4 vCPUs (Intel Xeon).", "Together these used 25 vCPU-minutes."]}}